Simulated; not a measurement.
{"formula": "MgAu2Zn", "space_group": "P4/mmm", "property": "relaxed structure and formation energy", "method": {"name": "r²SCAN", "program": "dft", "known_error": "On alloys and other crystals with few anions or none in our tests, it missed measured formation enthalpies by 0.05 eV per atom and volumes by 1.5% on average. Its competing phases and elements may have used any of our builds. Put on one zero, their energies agreed within 0.13 meV per atom in nine of ten, but about one magnetic run in fifty ended in another state."}, "notes": ["A learned potential took the relaxation's first steps, and DFT finished it. No distortion of lower symmetry was looked for, except any that an order of spins or orbitals brings, so the crystal may be unstable against one.", "The values with spin–orbit coupling rest on a further run, with no atom moved. All the others leave it out.", "The hull is built from a list of measured and predicted phases of these elements, in the same method. Most of those were relaxed by a learned potential and then loosely by DFT, which in a few left the potential's cell as it was.", "In our tests the cohesive energies of 22 transition metals missed by 0.4 eV per atom on average, and a compound carries its elements' errors in proportion.", "The states at the Fermi level are averaged over about 0.1 eV.", "The formation energy is relative to hcp Mg, fcc Au and hcp Zn."], "values": {"formation_energy_eV_per_atom": -0.425, "energy_above_hull_meV_per_atom": 6, "cohesive_energy_eV_per_atom": 2.93, "band_gap_eV": 0.0, "states_at_fermi_level_per_eV_per_atom": 0.23, "unenhanced_sommerfeld_coefficient_mJ_per_K2_per_mol_of_atoms": 0.55, "density_g_per_cm3": 12.16, "volume_Å3_per_atom": 16.51, "magnetic_order": "none", "formation_energy_with_spin_orbit_eV_per_atom": -0.431, "band_gap_with_spin_orbit_eV": 0.0, "states_at_fermi_level_with_spin_orbit_per_eV_per_atom": 0.24, "dimensions_of_bonding": 3, "is_polar": false, "nearest_neighbours_Å": {"Au–Zn": 2.74, "Mg–Au": 2.82}, "neighbours": {"Mg": "8 Au at 2.82 Å, 2 Zn at 3.15 Å and 4 Mg at 3.24 Å", "Au": "4 Zn at 2.74 Å, 4 Mg at 2.82 Å and 6 Au (1 at 3.01, 4 at 3.24 and 1 at 3.28 Å)", "Zn": "8 Au at 2.74 Å and 2 Mg at 3.15 Å"}, "shortest_distances_of_other_pairs_Å": {"Zn–Zn": 3.24}, "lowest_mixture_of_other_formulas": [{"formula": "Mg2Au3Zn", "space_group": "P4/mmm", "share_of_atoms": 0.75, "formation_energy_eV_per_atom": -0.487, "structure_is_from": "Alexandria"}, {"formula": "AuZn", "space_group": "P2_13", "share_of_atoms": 0.25, "formation_energy_eV_per_atom": -0.232, "structure_is_by_analogy": true}], "energy_above_that_mixture_meV_per_atom": -2}, "structure": {"cell": {"a": 3.238, "c": 6.297}, "sites": [["Mg", "1a", 0, 0, 0], ["Au", "2h", 0.5, 0.5, 0.2608], ["Zn", "1b", 0, 0, 0.5]], "relaxed_in": "r²SCAN", "before_relaxation": {"source": "a calculated one from the Open Quantum Materials Database", "space_group": "P4/mmm", "cell": {"a": 3.267, "c": 6.367}, "sites": [["Mg", "1a", 0, 0, 0], ["Au", "2h", 0.5, 0.5, 0.2575], ["Zn", "1b", 0, 0, 0.5]]}}, "notes_on_the_results": {"notes": ["The crystal lies 6 meV per atom above another structure of this formula, one from OQMD in space group P6_3/mmc. That structure has a formation energy of −0.431 eV per atom and 17.8 Å³ per atom, and is listed with 8 atoms in its primitive cell. On its own mesh of k-points, that structure's gap is zero in r²SCAN.", "The AuZn in the mixture lies 10 meV per atom below a measured form, which is in space group Pm-3m (COD 1510322).", "No lower state came from starting with parallel spins."]}, "run_times": {"relaxation_and_ground_state": ["The learned potential PET-MAD, first guess at the structure, which DFT may not use (4 atoms): 13 s on 4 vCPUs (AMD EPYC).", "r²SCAN single point, 4 runs (4 atoms): from 6 s (128 k-points, spin-polarised) to 9 s (486 k-points, spin-polarised, light settings) on 4 vCPUs (AMD EPYC), summing to 28 s.", "r²SCAN relaxation (4 atoms, 512 k-points, 6 steps): 10 s on 4 vCPUs (AMD EPYC).", "r²SCAN relaxation (4 atoms, 3,150 k-points, 7 steps): 13 s on 16 vCPUs (AMD EPYC).", "r²SCAN single point with band energies (4 atoms, 648 k-points, bands at 288 k-points): 10 s on 4 vCPUs (AMD EPYC).", "r²SCAN single point with density of states (4 atoms, 2,250 k-points): 14 s on 4 vCPUs (AMD EPYC).", "r²SCAN+SOC single point with density of states (4 atoms, 2,250 k-points): 14 s on 16 vCPUs (AMD EPYC).", "Together these used 12 vCPU-minutes."]}}